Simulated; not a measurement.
{"formula": "CsCeSn2Br8", "space_group": "P-1", "property": "magnetic ground state among collinear orders", "method": {"name": "r²SCAN+U (U = 1 eV on Ce)", "program": "dft", "known_error": "On oxides and halides of Ce and uranium we have tested it on only two measured magnets, which are too few to give its error."}, "notes": ["The moments are spins alone, and a site's is that within a sphere whose radius is about 0.4 of its atom's shortest bond.", "The values with spin–orbit coupling rest on a further run, with no atom moved and the spins started along c. All the others leave it out. A small change in Ce's spin doesn't show that the coupling matters little.", "The electrons with a U may settle in several states, and this is the lowest that a search found in this cell. The moment on Ce is the spin alone, without the orbital moment, which opposes the spin and is usually larger.", "In our tests on UO₂, CeO₂ and CeF₃, the gap in r²SCAN+U was about 1 to 3 eV too narrow (against the measured gaps in Chen and Kaltsoyannis, J. Phys. Chem. C 126, 11426, 2022; Lukens et al., Chemical Science, 2023; and Itoh et al., Journal of Luminescence, 2009)."], "caution": "Some of these results are doubtful; see the notes after them.", "structure": {"cell": {"a": 6.687, "b": 7.237, "c": 10.098, "alpha": 82.13, "beta": 86.21, "gamma": 88.5}, "sites": [["Cs", "1a", 0, 0, 0], ["Ce", "1b", 0, 0, 0.5], ["Sn", "2i", 0.4961, 0.4967, 0.2534], ["Br", "2i", 0.2511, 0.3409, 0.4704], ["Br", "2i", 0.2483, 0.8473, 0.2954], ["Br", "2i", 0.2653, 0.8527, 0.7108], ["Br", "2i", 0.2458, 0.4124, 0.0792]], "relaxed_in": "r²SCAN+U (U = 1 eV on Ce)", "starting_structure": "a calculated one from the Alexandria database"}, "values": {"magnetic_order": "ferromagnetic", "kind_of_order_is_decided_in_this_method": false, "net_moment_μB_per_formula_unit": 1.0, "magnetisation_T": 0.024, "site_moments_μB": {"Ce": 1.01}, "with_spin_orbit": {"sizes_of_spin_moments_μB": {"Ce": 1.0}, "net_spin_moment_μB_per_formula_unit": 0.99}, "without_it_on_the_same_k_points": {"sizes_of_spin_moments_μB": {"Ce": 1.01}, "net_spin_moment_μB_per_formula_unit": 1.0}, "list_of_orders": [{"order": "spins opposed in none of the Ce–Ce pairs at 6.69 Å, all at 7.24 Å and none at 10.10 Å", "energy_meV_per_magnetic_atom": -43}, {"order": "spins opposed in all of the Ce–Ce pairs at 6.69 Å, all at 7.24 Å and none at 10.10 Å", "energy_meV_per_magnetic_atom": -0.5}, {"order": "spins opposed in all of the Ce–Ce pairs at 6.69 Å, none at 7.24 Å and all at 10.10 Å", "energy_meV_per_magnetic_atom": -0.3}, {"order": "parallel spins", "energy_meV_per_magnetic_atom": 0}]}, "ground_state": {"method": "r²SCAN+U", "program": "dft", "energy_above_hull_meV_per_atom": 64}, "notes_on_the_results": {"notes": ["By their coarse meshes of k-points, the list's energies can be several meV off.", "The magnetic order is undecided, since the lowest states are too close to rank with confidence. One of them has opposed spins and no net moment, and the values are for another.", "This is the lowest state found from nine collinear starts. The list's distances and energies, per Ce, are from rougher runs with fewer k-points, on the structure relaxed from parallel spins. With the full k-points, and relaxed only where that promised a gain, the best other state lies within 0.1 meV per Ce of it. The list leaves out further states, from +0.7 up.", "The rougher runs and the final ones disagree by far more than their k-points explain, so they probably reached different fillings of the orbitals. So the differences from parallel spins in the list aren't couplings of the spins, and the order is in doubt."]}}